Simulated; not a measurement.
{"formula": "Zn3TeS2", "space_group": "Cc", "property": "point defect", "of": {"defect": "Te vacancy"}, "method": {"name": "HSE06 supercell at one k-point, with the atoms held where r²SCAN left them after a search in PBEsol, and corrected for its size", "program": "VASP 6.6.1, with our DFT code for the band gap and the permittivities, and pydefect 0.10.1 for the correction", "known_error": "Seven anion vacancies' levels were 0.5 eV from measured ones on average."}, "notes": ["Charges from +2 to 0 were calculated, in a supercell of 48 atoms whose images lie 10.5 Å apart. There, at one mean-value k-point, away from Γ, VASP relaxed seven defect structures with PBEsol, and then, with r²SCAN, the best at each charge that the defect held. A relaxation stops, often at its first step in the second functional, once it is predicted to gain under 4 meV more in the first or 8 meV in the second, and that gain is counted. One that runs out of steps may have up to 50 meV left. The size correction (after Kumagai and Oba) uses a static permittivity of 9.6 to 9.7 by axis.", "The remaining notes are on the crystal's structure and ground state.", "The gap in r²SCAN is typically 20 to 30% too narrow, by our tests."], "caution": "Some of these results are doubtful; see the notes after them.", "values": {"host_band_gap_eV": 2.58, "stable_charges": null, "transition_levels": [{"charges": "+2/0", "above_valence_band_eV": 1.3, "below_conduction_band_eV": 1.28}]}, "structure": {"cell": {"a": 6.892, "b": 11.947, "c": 6.883, "beta": 109.35}, "sites": [["Zn", "4a", 0, 0.0813, 0], ["Zn", "4a", 0.0364, 0.2355, 0.5024], ["Zn", "4a", 0.0448, 0.3992, 0.0326], ["Te", "4a", 0.4021, 0.0859, 0.1348], ["S", "4a", 0.4005, 0.2568, 0.6369], ["S", "4a", 0.4021, 0.4171, 0.1359]], "relaxed_in": "r²SCAN", "starting_structure": "a calculated one from the Alexandria database"}, "ground_state": {"method": "r²SCAN", "program": "our DFT code", "energy_above_hull_meV_per_atom": 42, "magnetic_order": "none"}, "notes_on_the_results": {"notes": ["VASP then ran HSE06 on three of the defect's structures and on the perfect cell, with the atoms held. Those are the states that were stable in r²SCAN or might become so, and the hybrid hasn't tested any other charge. The valence-band top is the perfect cell's highest level, moved by r²SCAN's step from its k-point to the true top, and the gap of 2.6 eV is HSE06's by our DFT code. These values leave out spin–orbit coupling, which narrows the ground state's gap by 0.10 eV.", "The study in r²SCAN has these doubts. A separate search, for the crystal's doping limits, found this defect lower, with a formation energy at the valence-band top of 6.31 eV at a charge of −2 and 9.60 eV at −3. So which charges are stable isn't settled, nor is any level or energy that this undercuts. With the Fermi level at the conduction-band bottom, S on Te's site and a distant vacancy of S together cost 1.2 eV less, so there this vacancy may turn into such a pair. The hybrid ran only on its structures, so a level beside a charge of −2 and −3 isn't settled here either.", "As the Fermi level rises through the gap, the defect's charge seems to go from +2 to 0. (+2/0) lies 1.30 eV above the valence-band top and 1.28 eV below the conduction-band bottom. It takes more than one electron at once (negative U), and there the charge +1 lies 0.43 eV higher. No negative state was found to be stable in the gap.", "Counting from the valence-band top, the study from r²SCAN's energies, in the same gap, has (+2/0) at 1.23 eV.", "At a charge of +2, its 4 nearest Zn (at first 2.59 to 2.63 Å away) move about 0.45 Å outwards. At a charge of 0, its 4 nearest Zn (at first 2.59 to 2.63 Å away) move by up to 0.5 Å outwards and 0.7 Å inwards.", "No run was made at a negative charge, since the search stops where PBEsol shows no level of the defect's own for more electrons, so such a state isn't ruled out.", "HSE06 often makes so wide a gap too narrow, by a few tenths of an eV or, in the widest, by over 2 eV, so levels may lie further from one edge or both than is given, and one just inside the true gap may be missed."]}, "run_times": {"this_property": ["Our DFT code, r²SCAN single point (12 atoms, 36 k-points): 11 s on 4 vCPUs (Intel Xeon 6975P-C).", "Our DFT code, HSE06 single point (12 atoms, 36 k-points): 83 s on 16 vCPUs (Intel Xeon).", "Our DFT code, r²SCAN single point with band energies (12 atoms, 80 k-points, bands at 4 k-points): 13 s on 4 vCPUs (Intel Xeon 6975P-C).", "Our DFT code, r²SCAN DFPT Γ-point phonons, permittivity and Born charges with their ground state (12 atoms, 4×4×4 k-mesh, further k-points of its own for the field's response): 1.8 min on 16 vCPUs (AMD EPYC).", "pydefect, finite-size charge corrections, 8 runs: 2 to 3 s each on 4 vCPUs, summing to 17 s.", "Its runs, timed or not, include those on the perfect crystal, and the semilocal search for the defect's structures."]}}